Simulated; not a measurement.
{"formula": "WMoSe4", "space_group": "Cmm2", "property": "point defect", "of": {"defect": "Mo vacancy"}, "method": {"name": "HSE06 supercell at one k-point, with the atoms held where r²SCAN+rVV10 left them after a search in PBEsol, and corrected for its size", "program": "VASP 6.6.1, with our DFT code for the band gap and the permittivities, and pydefect 0.10.1 for the correction", "known_error": "This sort of defect wasn't checked systematically, but donors' levels deeper than 0.1 eV were 0.3 eV from measured ones on average, and anion vacancies' 0.5 eV."}, "notes": ["Charges from +4 to −4 were calculated, in a supercell of 48 atoms whose images lie 10.1 Å apart. There, at one mean-value k-point, away from Γ, VASP relaxed 65 defect structures with PBEsol, and then, with r²SCAN+rVV10, the best at each charge that the defect held. A relaxation stops, often at its first step in the second functional, once it is predicted to gain under 4 meV more in the first or 8 meV in the second, and that gain is counted. One that runs out of steps may have up to 50 meV left. The size correction (after Kumagai and Oba) uses a static permittivity of 6.2 to 15.4 by axis.", "Each charge's spin was chosen at a k-point that splits degenerate levels, and in PBEsol unless another came close there, so a higher one may be the true one."], "caution": "Some of these results are doubtful; see the notes after them.", "values": {"host_band_gap_eV": 1.5, "stable_charges": [0, -1, -2, -3], "further_charges_may_be_stable": true, "transition_levels": [{"charges": "0/-1", "above_valence_band_eV": 0.5, "below_conduction_band_eV": 1.0}, {"charges": "-1/-2", "above_valence_band_eV": 0.95, "below_conduction_band_eV": 0.54}, {"charges": "-2/-3", "above_valence_band_eV": 1.41, "below_conduction_band_eV": 0.09}]}, "structure": {"cell": {"a": 3.311, "b": 13.329, "c": 5.713}, "sites": [["W", "2a", 0, 0, 0], ["Mo", "2b", 0, 0.5, 0.4978], ["Se", "4e", 0, 0.1247, 0.3323], ["Se", "4e", 0, 0.3756, 0.8327]], "relaxed_in": "r²SCAN+rVV10", "starting_structure": "a calculated one from the Open Quantum Materials Database"}, "ground_state": {"method": "r²SCAN+rVV10", "program": "our DFT code", "energy_above_hull_meV_per_atom": 6, "magnetic_order": "none"}, "notes_on_the_results": {"notes": ["VASP then ran HSE06 on seven of the defect's structures and on the perfect cell, with the atoms held. Those are the states that were stable in r²SCAN or might become so, and the hybrid hasn't tested any other charge. The valence-band top is the perfect cell's highest level, moved by r²SCAN's step from its k-point to the true top, and the gap of 1.5 eV is HSE06's by our DFT code. These values leave out spin–orbit coupling, which narrows the ground state's gap by 0.04 eV.", "A charge of +1 isn't counted, since its last carriers may belong to the host, and stay near the defect only in so small a cell. But it may be a real state of the defect.", "As the Fermi level rises through the gap, the defect's charge seems to go from +1 to 0, then −1, then −2, then −3. (+1/0) isn't settled, and came out 0.23 eV above the valence-band top and 1.27 eV below the conduction-band bottom. (0/−1) lies 0.50 eV above the valence-band top and 1.00 eV below the conduction-band bottom. (−1/−2) lies 0.95 eV above the valence-band top and 0.54 eV below the conduction-band bottom. (−2/−3) lies 1.41 eV above the valence-band top and 0.09 eV below the conduction-band bottom.", "Counting from the valence-band top, the study from r²SCAN+rVV10's energies, in the same gap, has (0/−1) at 0.50 eV; (−1/−2) at 0.94 eV; (−2/−3) at 1.37 eV.", "At a charge of −3, with one unpaired electron and 80% of the atoms' spin on two Mo and four W, its 6 nearest Se (at first 2.53 Å away) move by up to 0.2 Å outwards and 0.1 Å inwards. At a charge of −2, with two unpaired electrons and 54% of the atoms' spin on two Mo, its 6 nearest Se (at first 2.53 Å away) move by under 0.05 Å on average. At a charge of −1, with one unpaired electron and 56% of the atoms' spin on two Mo, its 6 nearest Se (at first 2.53 Å away) move by up to 0.2 Å outwards and 0.2 Å inwards. At a charge of 0, its 6 nearest Se (at first 2.53 Å away) move by up to 0.2 Å outwards and 0.3 Å inwards. At a charge of +1, with three unpaired electrons and 56% of the atoms' spin on one Mo and four Se, its 6 nearest Se (at first 2.53 Å away) move about 0.05 Å inwards.", "At a charge of −2 or above, the vacancy's holes can bond the anions around it in many ways. So further starting structures brought those anions together, or moved one towards the empty site. The most promising new structures, if any, were also relaxed in r²SCAN+rVV10, and count where it finds them clearly lower. A still lower one isn't ruled out. That near the conduction-band bottom, and at so high a charge, (−2/−3) may not lie in the gap at all, given the error of the correction for the cell's size. Not every starting structure settled in the search for a distortion that traps a hole at a charge of −4, so a lower state at a charge of −3 may have been missed.", "The closed shell at a charge of −4 didn't come out stable, but may be, since in r²SCAN the size correction and the valence-band top's move to HSE06's come to over two thirds of its level's height.", "In r²SCAN another spin lay about as low at a charge of −2 and −3. The hybrid wasn't run with that spin, so such a charge may be more stable than it seems here.", "The remaining notes are on the crystal's structure and ground state.", "Another structure of this formula, one from the Materials Project in space group P-6m2, lies 5 meV per atom below the crystal.", "At its size, the gap in r²SCAN+rVV10 is typically 20 to 40% too narrow, by our tests, and can be under half the real one."]}, "run_times": {"this_property": ["Our DFT code, r²SCAN single point, 2 runs (6 atoms): 8 s (80 k-points) and 12 s (360 k-points) on 4 vCPUs (AMD EPYC).", "Our DFT code, r²SCAN single point with band energies, 4 runs (6 atoms): from 9 s (80 k-points, bands at 10 k-points) to 15 s (80 k-points, bands at 100 k-points) on 4 vCPUs (AMD EPYC), summing to 47 s.", "Our DFT code, HSE06 single point with band energies (6 atoms, 144 k-points, bands at 4 k-points): 81 s on 16 vCPUs (AMD EPYC).", "Our DFT code, r²SCAN DFPT Γ-point phonons, permittivity and Born charges with their ground state (6 atoms, 144 k-points, further k-points of its own for the field's response): 37 s on 16 vCPUs (AMD EPYC).", "pydefect, finite-size charge corrections, 78 runs: 2 to 4 s each on 4 vCPUs, summing to 3.0 min.", "Its runs, timed or not, include those on the perfect crystal, and the semilocal search for the defect's structures."]}}